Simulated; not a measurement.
{"fragment": "H", "formula": "H", "covered_by": "H*, 12 in the cell, or 10.8 a nm²", "face": "Mo(321)", "about": "Part of a network of reactions for the thermal atomic layer deposition of Mo on itself. The slab was cut from the crystal at rev-vdW-DF2's lattice (a = 3.149 Å), and is 8.2 Å thick, with its lowest 45% of atoms held. It has narrow (110) terraces, between close-packed steps. In rev-vdW-DF2's tests of this slab with Cl, CO and an adatom, a finer k-mesh than the energies' moved an energy of adsorption by up to 0.02 eV (0.9%), a wider cell (where the site was the same) by 0.010 eV (0.5%), and more held layers by 0.007 eV (0.4%), where the percentages are of those energies' mean size.", "method": "Plane-wave PAW DFT in our DFT code. rev-vdW-DF2 made the structures and vibrations, from starts that learned potentials proposed, and r²SCAN+rVV10, optB88-vdW and RPBE are single points on those structures. optB88-vdW is close kin to rev-vdW-DF2, so their agreement shows little. RPBE has no dispersion, so it binds large fragments too weakly, to the slab and to each other. A star marks what is adsorbed. Energies are electronic, with no zero-point energy unless they say so. PET-MAD ran with D3 dispersion. The slab is Mo66, with its lowest 30 atoms held, in a cell of 1.11 nm² by 22.5 Å, with a dipole correction. Its k-mesh is 2×2 shifted for structures and 3×3 for energies, which are extrapolated from a Gaussian smearing of 0.2 eV. Each energy had a search for lower electronic states. rev-vdW-DF2's also tested for a magnet, and the other methods have spin only where it found one. In a bond or a structure the slab's atoms are marked (s) and the layer's (l), and z is from the slab's highest atom under the layer alone. Atoms count as bonded within 1.22 times the sum of their covalent radii plus 0.1 Å, and hollows of different stacking aren't told apart. Wavenumbers are with the slab held still, so by the reduced mass the stretch of a bond to one of its atoms is too low, by up to about half where that atom is much the lighter. The layer is held still too, so the stretch of a heavy atom's bond to one of its light atoms can be several times too low. The layer's copies are spectators, and whatever the equation names is added to them. Every structure has that same count, which stay whole on the slab but are arranged anew, and its energy is taken against the layer alone, as its own search arranged it, which needn't be the lowest way. What is added can squeeze the spectators into the rest of a small cell, which can cost more than on a wide face at this coverage. Only a metal atom that is added, bare or in a complex, may bond to spectators, and not if one of its ligands is their like. Any other bond to one counts as another species, and so as another step. Whether such a layer would form, or last at a process's temperature, isn't tested here.", "the_layer_alone_in_rev-vdW-DF2": {"copies_by_their_bonds": {"H to 3 Mo": 6, "H to 2 Mo": 6}}, "known_errors": ["Against 9 binding energies of H, O and small molecules on Ru, Rh and Ir, derived from measurements, the mean absolute error was 0.33 eV (29% of the mean size) in rev-vdW-DF2, 0.49 (43%) in r²SCAN+rVV10, 0.33 (29%) in optB88-vdW and 0.29 (25%) in RPBE. In rev-vdW-DF2, all of them were too strong. RPBE's error is mostly that of NH₃ and two alkanes, which it binds too weakly or not at all. In rev-vdW-DF2, 7 differences between them of over 0.2 eV (0.61 on average) were 25% off, and 100% had the right sign. So rev-vdW-DF2 missed our pass mark (0.2 eV and 25%, with differences under 50% off and 85% right in sign). Trends between faces are barely tested. No measured case had a halogen, a precursor or a large ligand, or was on Mo or a compound.", "That check is of clean faces. Among spectators only two values were checked, water's binding among O on Ru and CO's barrier to burning among O on Rh (with 0.44 of a layer, against the measured 0.5), and the mean absolute error was 0.18 eV (20% of the mean size) in rev-vdW-DF2, 0.33 (37%) in r²SCAN+rVV10, 0.18 (21%) in optB88-vdW and 0.27 (30%) in RPBE. These are too few for a pass.", "A lower arrangement may exist. A fragment that is no step's reactant has seldom had such a start.", "Of 161 random states and tops on covered faces, a search twice as long from another seed found one lower by over 0.1 eV for 29 (18%), by 1.12 eV at most, and only a higher one for 25. It found one for 1 of the 2 that had none.", "In 14 random cases with no spin in the narrower cells, VASP's r²SCAN+rVV10 gave the saddles' heights over their two ends within 0.008 eV of this program's on average (1.0% of their mean size), and 0.04 eV at worst."], "search": "The learned potential PET-MAD relaxed 68 starts, and then 32 changes to the lowest. Another learned potential relaxed the lowest again. DFT relaxed 5 of the proposed structures.", "reaction": "0.5 H2(g) → H*", "its_energy_eV": {"covered": {"rev-vdW-DF2": -0.39, "r²SCAN+rVV10": -0.48, "optB88-vdW": -0.33, "RPBE": -0.23, "range": "0.25 eV, 70% of their mean size (0.15 eV without RPBE)", "signs": "agree"}, "clean": {"rev-vdW-DF2": -0.77, "r²SCAN+rVV10": -0.9, "optB88-vdW": -0.75, "RPBE": -0.69}}, "rise_from_the_clean_face_eV": {"rev-vdW-DF2": 0.38, "r²SCAN+rVV10": 0.41, "optB88-vdW": 0.43, "RPBE": 0.46, "range": "0.08 eV, 19% of their mean size (0.05 eV without RPBE)", "signs": "agree"}, "in_rev-vdW-DF2": {"bonded": "H to 3 Mo", "bonded_on_the_clean_face": "H to 2 Mo", "bonds_to_the_slab_Å": {"H1–Mo(s)": [1.95, 1.95, 2.1]}, "bader_charge_e": -0.41, "work_function_eV": {"the_layer_alone": 5.1, "with_it": 5.11}, "wavenumbers_cm-1": "592 1000 1137", "to_the_nearest_spectators_Å": ["H1–H(l) 2.20", "H1–H(l) 2.64", "H1–H(l) 3.02"], "structure_Å": "H1 0.00 0.00 0.79; Mo(s) -1.00 -0.56 -0.79; Mo(s) -0.08 1.78 0.00; Mo(s) 1.94 -0.06 0.00; H(l) 1.56 1.55 0.94; H(l) -0.87 -2.34 -0.07; H(l) -2.86 -0.45 -0.07"}, "run_times": ["a search for a fragment's layers with the learned potential PET-MAD (92 atoms): 1,230 s on 16 vCPUs (AMD EPYC).", "anneals by molecular dynamics, and relaxations with a learned potential, and not DFT (78 atoms): 112 s on one shared H100.", "relaxations with a learned potential, and not DFT, 2 runs (78 to 79 atoms): 1 s each on one shared H100.", "rev-vdW-DF2 relaxation of a slab in our DFT code, 9 runs (78 to 79 atoms): 49 to 100 s each on 16 vCPUs (AMD EPYC, Intel Xeon).", "rev-vdW-DF2 single point on a slab in our DFT code, with a search for lower electronic states, 4 runs (78 to 79 atoms): 18 to 554 s each on 16 vCPUs (AMD EPYC, Intel Xeon).", "a search for a fragment's poses with the learned potential PET-MAD (67 atoms): 62 s on 16 vCPUs (AMD EPYC).", "a search for a fragment's poses among spectators with the learned potential PET-MAD (79 atoms): 145 s on 16 vCPUs (AMD EPYC).", "r²SCAN+rVV10 single point on a slab in our DFT code, with a search for lower electronic states, 2 runs (78 to 79 atoms): 171 to 208 s each on 16 vCPUs (AMD EPYC).", "optB88-vdW single point on a slab in our DFT code, with a search for lower electronic states, 2 runs (78 to 79 atoms): 55 to 65 s each on 16 vCPUs (AMD EPYC).", "RPBE single point on a slab in our DFT code, with a search for lower electronic states, 2 runs (78 to 79 atoms): 55 to 118 s each on 16 vCPUs (AMD EPYC, Intel Xeon).", "rev-vdW-DF2 force constants of an adsorbate by finite differences in our DFT code (79 atoms): 128 s on 16 vCPUs (Intel Xeon)."]}